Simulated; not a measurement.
{"formula": "Cu3Al", "space_group": "R-3m", "property": "orbital make-up of the electronic states", "method": {"name": "r²SCAN, with Löwdin's projections of the states", "program": "our DFT code", "known_error": "In our tests on 61 crystals, our DFT code and VASP agreed within 0.05 eV on a centre and 1 point on a share nine times in ten, but another choice of orbitals often changes a share by 10 to 60% of itself, and typically moves a centre by 0.1 eV, or by 0.3 for an early metal's d and 0.7 for a metal's p."}, "notes": ["Our DFT code projects the states on free atoms' orbitals, made orthogonal by Löwdin's method, and our own script averages over energy, so counts and shares are approximate.", "A shell's centre is the mean energy of the middle 80% of its filled states, over all its element's atoms, and its marks are the means around their 10% and 90% points. Its count includes its share of the bonds, so a formally empty shell has one too.", "Energies are from the Fermi level, and states are counted down to −12 eV, or −17 for Al 3p. A shell may have gaps between its marks, so its centre is a mean and needn't be a level. Weight in a distant band can pull a mark far out, and the centre too.", "Densities of states are of both spins, and are converged to about 5%, except beside narrow peaks and in dips. Those at the Fermi level are averaged over about 0.1 eV, so beside a steep edge they take in its tail.", "The rest of the states lies in shells that aren't named, such as most elements' outer s, or in no orbital, as between the atoms. Most metals' empty p shells aren't projected on, so their neighbours' counts and shares take in part of that weight."], "values": {"filled_shells": {"Cu 3d": {"electrons_per_atom": 9.8, "centre_eV": -3.33, "lower_mark_eV": -4.7, "upper_mark_eV": -2.1}, "Al 3p": {"electrons_per_atom": 2.8, "centre_eV": -4.26, "lower_mark_eV": -7.8, "upper_mark_eV": -0.7}}, "states_at_the_fermi_level_per_eV_per_atom": 0.27, "mean_states_per_eV_per_atom_in_ranges_from_the_fermi_level": {"−1.5 to 0 eV": 0.34, "−0.3 to 0 eV": 0.29, "0 to 0.3 eV": 0.25, "0 to 1.5 eV": 0.2}, "shares_at_the_fermi_level_percent": {"Al 3p": 35, "Cu 3d": 27, "the rest": 38}, "states_at_the_fermi_level_per_eV_per_atom_of_its_element": {"Cu 3d": 0.097, "Al 3p": 0.38}}, "structure": {"cell": {"a": 8.124, "c": 2.564}, "sites": [["Cu", "9d", 0.5, 0, 0.5], ["Al", "3b", 0, 0, 0.5]], "relaxed_in": "r²SCAN", "starting_structure": "a calculated one from the Alexandria database"}, "ground_state": {"method": "r²SCAN", "program": "our DFT code", "energy_above_hull_meV_per_atom": 91, "magnetic_order": "none"}, "notes_on_the_results": {"notes": ["Within 1.5 eV of the Fermi level the density of states, per eV and atom and averaged over about 0.1 eV, is highest (0.47) at the lower end of that range. Within 1.5 eV of the Fermi level it is lowest (0.15) at the upper end of that range.", "The remaining notes are on the crystal's structure and ground state.", "The crystal lies 91 meV per atom above another structure of this formula, one from the Materials Project in space group Pmmn."]}, "run_times": {"this_property": ["Our DFT code, r²SCAN single point with density of states (4 atoms, 15×15×15 k-mesh, 27×27×27 k-mesh for the density of states): 16 s on 16 vCPUs (AMD EPYC)."]}}